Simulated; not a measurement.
{"material": "Fm-3m Ac(100) on Im-3m Ra(100)", "family": "joints between two conductors", "design": {"substrate": "Ra", "film": "Ac", "fit": 1}, "method": "One abrupt interface between two stoichiometric slabs in vacuum, at 0 K, with the film strained to the substrate. Indices are on the axes of each space group's standard setting. Each crystal was relaxed beforehand in r²SCAN+rVV10 in VASP. The learned potential PET-MAD ranked its faces and endings, and with D3 chose the arrangement, and but for magnetic metals and some other magnets set the film's thinning and inner displacements and each slab's far face, which DFT holds as they are. r²SCAN+rVV10 in our DFT code (PAW, 480 eV, dipole correction) relaxed up to 6 Å on each side of the interface, and the same atoms of each slab alone, for up to three pairs of endings. The values are those of the pair with the highest work of separation less the cost of its two cuts, which is the potential's less what the bare slabs gain in DFT.", "check_against_measurements": {"summary": "The works were compared with published values for 30 pairs. The 6 pairs of solid elements, whose values rest on estimated surface energies, were 0.27 J/m² off (root mean square), but the 24 of a metal on a carbide, nitride or boride, mostly measured as liquid drops and then raised by 28% (the median by which the solid metals' calculated surface energies exceed their liquids' measured surface tensions), were 1.3 J/m² too high on average, and their differences hardly beat predicting none (1.15 against 1.26 J/m²). The work functions of 41 faces, nearly all of elements, were 0.31 eV off, and 0.11 eV too low on average. Works between other compounds, and the distance, are unchecked. About a fifth of the library was added after this comparison: most of its magnets, ordered alloys and semimetals, every crystal of over 24 atoms, and those with Pr, Nd or a noble gas.", "properties": {"work of separation": {"bar": "missed, with an error in a change of 1.18 J/m², against a bar of 0.45 and 1.44 for predicting no change", "least_change_taken_as_resolved": "1.45 J/m²"}, "contact potential": {"bar": "missed, with an error in a change of 0.41 eV, against a bar of 0.30 and 0.82 for predicting no change", "least_change_taken_as_resolved": "0.45 eV"}}}, "warnings": ["Nothing tests how far the two crystals would react in time, or whether this interface could be grown. Other faces, endings or oxygen contents can give very different values."], "substrate": {"formula": "Ra", "space_group": "Im-3m", "lattice_lengths_A": [5.197, 5.197, 5.197], "face": "(100)", "cells_in_the_ending": 1, "outer_planes_before_relaxing": "Ra, Ra at 2.6 Å", "bare_work_function_eV": 2.3}, "film": {"formula": "Ac", "space_group": "Fm-3m", "lattice_lengths_A": [5.657, 5.657, 5.657], "face": "(100)", "cells_in_the_ending": 1, "outer_planes_before_relaxing": "Ac, Ac at 2.8 Å", "note": "The lattice lengths are the unstrained crystal's, and the bare levels the strained film's.", "bare_work_function_eV": 2.56}, "fit": "8 cells of Ac(100) on 5 of Ra(100), with [010] along [02-1], in 135.0 Å² and 65 atoms; the film is strained by +2.7% and +2.7% in the plane and −5.6% along its normal", "values": {"work_of_separation_J_per_m2": 0.7, "shortest_distance_across_A": 3.75, "contact_potential_eV": 0.26}, "standard_errors": {}, "definitions": {"work_of_separation_J_per_m2": "The energy to part the interface into two relaxed slabs, with the film still strained.", "shortest_distance_across_A": "The shortest distance between an atom of the substrate and one of the film.", "contact_potential_eV": "The film's work function less the substrate's, on the bare faces that join."}, "search": ["the learned potential PET-MAD, with D3's dispersion, relaxed 32 placings, and has a work of separation of 0.68 J/m² for this one"], "other_endings": [], "bonding": "shortest distance across 3.75 Å (Ac–Ra, the film's atom first); contacts within 1.17 times their covalent radii and 0.7 Å of both atoms' shortest: Ac–Ra 9.6 per nm² at 3.75–4.58 Å", "structure": {"cell_A": [[5.197, 10.394, 0.0], [-10.394, 5.197, 0.0], [0.0, 0.0, 38.4]], "symbols": "Ra Ra Ra Ra Ra Ra Ra Ra Ra Ra Ra Ra Ra Ra Ra Ra Ra Ra Ra Ra Ra Ra Ra Ra Ra Ac Ac Ac Ac Ac Ac Ac Ac Ac Ac Ac Ac Ac Ac Ac Ac Ac Ac Ac Ac Ac Ac Ac Ac Ac Ac Ac Ac Ac Ac Ac Ac Ac Ac Ac Ac Ac Ac Ac Ac", "substrate_atoms": 25, "positions_from_the_learned_potential_A": [[-5.19, 5.22, 7.43], [-2.6, 7.81, 10.37], [-5.2, 5.2, 13.07], [-2.62, 7.92, 15.98], [-5.09, 4.65, 17.94], [-5.19, 10.41, 7.43], [-2.6, 13.01, 10.37], [-5.2, 10.39, 13.07], [-2.7, 12.96, 15.83], [-5.22, 10.45, 18.11], [0.01, 0.02, 7.43], [-7.8, 7.81, 10.37], [0.0, 0.0, 13.07], [-7.6, 7.75, 15.98], [-0.13, 0.43, 17.77], [0.01, 5.22, 7.43], [2.6, 7.81, 10.37], [-0.0, 5.2, 13.07], [2.62, 7.69, 15.83], [-0.4, 5.06, 17.76], [0.01, 10.41, 7.43], [-2.6, 2.61, 10.37], [-0.0, 10.39, 13.07], [-2.64, 2.6, 15.31], [0.54, 10.5, 17.92], [1.23, 3.95, 30.97], [-6.56, 7.84, 28.44], [1.23, 3.94, 25.87], [-6.62, 7.53, 23.48], [1.7, 3.97, 20.78], [3.83, 9.14, 30.97], [-3.96, 13.04, 28.44], [3.83, 9.13, 25.87], [-3.84, 13.29, 23.45], [3.82, 8.68, 20.7], [-7.86, 5.25, 30.97], [-5.26, 3.94, 28.44], [-7.86, 5.24, 25.87], [-5.2, 3.85, 23.1], [-7.94, 5.3, 20.68], [-3.97, 6.55, 30.97], [-1.37, 5.24, 28.44], [-3.96, 6.53, 25.87], [-1.44, 5.17, 23.21], [-4.01, 6.99, 20.76], [-5.26, 10.44, 30.97], [-2.66, 9.14, 28.44], [-5.26, 10.43, 25.87], [-2.38, 9.11, 23.46], [-5.29, 10.44, 21.9], [-1.37, 11.74, 30.97], [1.23, 10.44, 28.44], [-1.37, 11.73, 25.87], [1.23, 10.54, 23.1], [-1.86, 11.71, 20.68], [-2.67, 2.65, 30.97], [-0.07, 1.35, 28.44], [-2.67, 2.64, 25.87], [-0.16, 1.31, 23.2], [-2.44, 2.7, 20.47], [-0.07, 7.85, 30.97], [2.53, 6.54, 28.44], [-0.07, 7.83, 25.87], [2.26, 6.7, 23.47], [-0.15, 7.74, 20.69]], "relaxed_positions_A": [[-5.19, 5.22, 7.43], [-2.6, 7.81, 10.37], [-5.2, 5.2, 13.07], [-2.7, 7.84, 15.7], [-5.34, 4.81, 18.2], [-5.19, 10.41, 7.43], [-2.6, 13.01, 10.37], [-5.2, 10.39, 13.07], [-2.64, 12.88, 15.64], [-5.2, 10.45, 18.32], [0.01, 0.02, 7.43], [-7.8, 7.81, 10.37], [0.0, 0.0, 13.07], [-7.75, 7.88, 15.7], [0.12, 0.33, 18.2], [0.01, 5.22, 7.43], [2.6, 7.81, 10.37], [0.0, 5.2, 13.07], [2.7, 7.75, 15.63], [-0.36, 5.33, 18.21], [0.01, 10.41, 7.43], [-2.6, 2.61, 10.37], [0.0, 10.39, 13.07], [-2.6, 2.59, 15.58], [0.36, 10.26, 18.2], [1.28, 3.92, 31.91], [-6.51, 7.81, 29.39], [1.28, 3.91, 26.81], [-6.52, 7.7, 24.21], [1.51, 3.85, 21.41], [3.88, 9.12, 31.91], [-3.91, 13.01, 29.39], [3.88, 9.1, 26.81], [-3.9, 13.11, 24.2], [3.82, 8.88, 21.41], [-7.81, 5.22, 31.91], [-5.21, 3.92, 29.39], [-7.81, 5.21, 26.81], [-5.18, 3.89, 24.0], [-7.8, 5.23, 21.55], [-3.91, 6.52, 31.91], [-1.31, 5.21, 29.39], [-3.91, 6.51, 26.81], [-1.33, 5.17, 23.99], [-3.84, 6.73, 21.38], [-5.21, 10.42, 31.91], [-2.61, 9.11, 29.39], [-5.21, 10.4, 26.81], [-2.5, 9.09, 24.21], [-5.2, 10.39, 22.07], [-1.31, 11.71, 31.91], [1.29, 10.41, 29.39], [-1.31, 11.7, 26.81], [1.3, 10.44, 24.0], [-1.54, 11.77, 21.39], [-2.61, 2.62, 31.91], [-0.01, 1.32, 29.39], [-2.61, 2.61, 26.81], [-0.04, 1.32, 23.99], [-2.62, 2.6, 21.09], [-0.02, 7.82, 31.91], [2.58, 6.51, 29.39], [-0.01, 7.81, 26.81], [2.48, 6.51, 24.21], [-0.02, 7.81, 21.56]], "largest_force_eV_per_A": 0.051}, "run_times": ["structure search with the learned potential PET-MAD and D3 (65 atoms): 83 s on 16 vCPUs (AMD EPYC).", "r²SCAN+rVV10 relaxation of a slab in our DFT code (65 atoms): 1,662 s on 60 vCPUs (Intel Xeon).", "r²SCAN+rVV10 single point of a slab in our DFT code (65 atoms): 740 s on 60 vCPUs (Intel Xeon).", "r²SCAN+rVV10 relaxation of a slab in our DFT code, 2 runs (25 to 40 atoms): 289 to 388 s each on 16 vCPUs (AMD EPYC).", "r²SCAN+rVV10 single point of a slab in our DFT code, 2 runs (25 to 40 atoms): 170 to 345 s each on 16 vCPUs (AMD EPYC).", "r²SCAN+rVV10 relaxation of a slab in our DFT code, with no result as it stopped with an error, 2 runs: 3 s each on 16 vCPUs (AMD EPYC, Intel Xeon).", "r²SCAN+rVV10 single point of a slab in our DFT code, with no result as it stopped with an error, 2 runs: 3 to 4 s each on 16 vCPUs (AMD EPYC, Intel Xeon)."]}